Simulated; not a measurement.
{"formula": "Ca3ZnSi2", "space_group": "Pnma", "property": "band gap", "method": {"name": "HSE06, without phonons or spin–orbit coupling", "program": "dft", "known_error": "In our tests HSE06 closed several narrow gaps, of up to 0.3 eV, and an optical one of 0.75 eV. A zero can also be false where the real crystal has a lower symmetry."}, "structure": {"cell": {"a": 11.727, "b": 4.28, "c": 11.918}, "sites": [["Ca", "4c", 0.0589, 0.25, 0.1185], ["Ca", "4c", 0.1996, 0.25, 0.8123], ["Ca", "4c", 0.374, 0.25, 0.0611], ["Zn", "4c", 0.1294, 0.25, 0.3703], ["Si", "4c", 0.3056, 0.25, 0.4878], ["Si", "4c", 0.468, 0.25, 0.8166]], "relaxed_in": "r²SCAN", "starting_structure": "a calculated one from the Alexandria database"}, "values": {"band_gap_eV": 0.0}, "ground_state": {"method": "r²SCAN", "program": "dft", "energy_above_hull_meV_per_atom": 47, "band_gap_eV": 0.0, "magnetic_order": "none"}, "run_times": {"this_property": ["HSE06 single point with band energies (24 atoms, 24 k-points, bands at 6 k-points): 39 s on 32 vCPUs (AMD EPYC)."]}}